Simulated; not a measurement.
{"formula": "RbTe6", "space_group": "C2/c", "property": "plasma frequency and Fermi velocity", "method": {"name": "r²SCAN+rVV10", "program": "The DFT code and BoltzTraP2 26.3.1", "known_error": "In our tests on 28 metals, its plasma frequencies missed the measured ones by 13% in the median and were mostly too high, most of all in the magnets Fe and FeSn, at 1.7 and 2.6 times the measured."}, "notes": ["BoltzTraP2 interpolated the bands from 2464 irreducible k-points. The sums over the Fermi surface are at 300 K, without spin–orbit coupling. The plasma frequency is Drude's, unscreened. All electrons are taken to have one mean free path λ, which isn't calculated. Correlations that make electrons heavier are left out."], "caution": "Some of these results are doubtful; see the notes after them.", "values": {"plasma_frequency_eV": 4.09, "rms_fermi_velocity_1e5_m_per_s": 13.1, "resistivity_times_mean_free_path_1e-16_ohm_m2": 38.7, "lowest_plasma_frequency_eV": 0.2, "highest_plasma_frequency_eV": 7.06, "resistivity_times_mean_free_path_along_best_axis_1e-16_ohm_m2": 13.0, "resistivity_times_mean_free_path_along_worst_axis_1e-16_ohm_m2": null}, "structure": {"cell": {"a": 11.406, "b": 7.428, "c": 12.51, "beta": 109.02}, "sites": [["Rb", "4e", 0, 0.136, 0.25], ["Te", "8f", 0.0794, 0.1997, 0.5625], ["Te", "8f", 0.1858, 0.4539, 0.0969], ["Te", "8f", 0.2119, 0.4797, 0.8537]], "relaxed_in": "r²SCAN+rVV10", "starting_structure": "a calculated one from the Materials Project"}, "ground_state": {"method": "r²SCAN+rVV10", "program": "dft", "energy_above_hull_meV_per_atom": 8, "magnetic_order": "none"}, "notes_on_the_results": {"notes": ["The plasma frequency is 7.06 eV along c, 0.43 along b and 0.20 normal to the bc plane, with a root mean square of 4.09. On their own k-mesh, these sums have 0.13 states per eV and atom at the Fermi level.", "The resistivity times λ is 13.0 × 10⁻¹⁶ Ω m² along c, 3100 along b and 15000 normal to the bc plane, with a harmonic mean of 38.7. A product of over 999 isn't given as a value, since it is only rough, and the k-mesh's noise can make it far too low.", "A plasma frequency under 0.2 eV may be mostly the k-mesh's noise.", "Its free electrons move almost only along one direction. Such a metal often opens a gap by a Peierls distortion, which needs a larger cell or less symmetry than the relaxation allows."]}, "run_times": {"this_property": ["r²SCAN+rVV10 single point with band energies, 10 runs (14 atoms, 96 k-points): from 21 s (bands at 50 k-points) to 3.2 min (bands at 320 k-points) on 16 vCPUs, summing to 15 min.", "BoltzTraP2, band interpolation and Boltzmann transport, 5 runs (14 atoms, 3 bands): from 3 s (50 irreducible k-points) to 26 s (2,464 irreducible k-points) on 4 vCPUs, summing to 40 s.", "Together these used 4.0 vCPU-hours."]}}